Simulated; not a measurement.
{"formula": "C4H5ON2Br", "space_group": "P-1", "property": "effective masses", "method": {"name": "r²SCAN+rVV10 without spin–orbit coupling or phonons, as the bare bands' conductivity masses, averaged over each edge's carriers at 300 K", "program": "The DFT code and BoltzTraP2 26.3.1"}, "notes": ["A carrier's mass is the harmonic mean over directions.", "The distance to the next band is the least at one k-point, among the states within 0.1 eV of the edge.", "The remaining notes are on the crystal's structure and ground state.", "In a crystal of molecules, the gap in r²SCAN+rVV10 was typically 35 to 45% narrower than by G₀W₀ in our tests."], "values": {"electron_mass_mₑ": 4.9, "electron_masses_by_direction_mₑ": {"at 19° from a": 2.3, "at 10° from c": 7.1, "at 5° from the normal to the ac plane": 25}, "electron_density_of_states_mass_mₑ": 6.7, "effective_density_of_conduction_states_at_300_K_per_cm3": 4.4e+20, "conduction_bottom_at": "Γ", "distance_to_the_next_conduction_band_eV": 0.04, "hole_mass_mₑ": 3.5, "hole_masses_by_direction_mₑ": {"at 19° from [1−1−1]": 2.7, "at 25° from the normal to the ac plane": 3.3, "at 23° from [111]": 5.4}, "hole_density_of_states_mass_mₑ": 3.5, "effective_density_of_valence_states_at_300_K_per_cm3": 1.6e+20, "valence_top_at": "Γ", "distance_to_the_next_valence_band_eV": 0.21}, "structure": {"cell": {"a": 6.25, "b": 7.079, "c": 7.188, "alpha": 93.84, "beta": 99.32, "gamma": 116.56}, "sites": [["C", "2i", 0.0406, 0.1065, 0.2551], ["C", "2i", 0.1399, 0.0988, 0.7867], ["C", "2i", 0.2514, 0.0984, 0.3548], ["C", "2i", 0.3993, 0.1951, 0.8845], ["H", "2i", 0.4169, 0.1499, 1.0264], ["H", "2i", 0.3887, 0.7662, 0.5117], ["H", "2i", 0.4843, 0.3686, 0.8982], ["H", "2i", 0.5017, 0.1407, 0.8045], ["H", "2i", 0.5183, 0.4034, 0.3791], ["O", "2i", 0.0503, 0.2272, 0.7189], ["N", "2i", 0.201, 0.8979, 0.3695], ["N", "2i", 0.4724, 0.2663, 0.4338], ["Br", "2i", 0.014, 0.3511, 0.2064]], "relaxed_in": "r²SCAN+rVV10", "starting_structure": "a measured one from the Crystallography Open Database"}, "ground_state": {"method": "r²SCAN+rVV10", "program": "dft", "energy_above_hull_meV_per_atom": 396, "magnetic_order": "none"}, "notes_on_the_results": {"notes": ["The remaining notes are on the crystal's structure and ground state.", "Its volume ends 8% smaller than in the measured structure from which it began. The calculation leaves out thermal and zero-point expansion."], "on_the_method": {"known_error": "We have no test on crystals of molecules or on bands as narrow as its electrons' and holes', whose masses depend strongly on the functional, and whose real carriers often hop as small polarons."}}, "run_times": {"this_property": ["r²SCAN+rVV10 single point with band energies, 6 runs (26 atoms, 48 k-points): from 4 s (bands at 1 k-point) to 16 s (bands at 320 k-points) on 16 vCPUs (AMD EPYC), summing to 64 s.", "BoltzTraP2, band interpolation and Boltzmann transport (26 atoms, 6 bands, 425 irreducible k-points): 7 s on 4 vCPUs (AMD EPYC).", "Together these used 18 vCPU-minutes."]}}